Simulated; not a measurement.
{"formula": "Zr2NiZn3", "space_group": "P6_3/mmc", "property": "magnetic ground state among collinear orders", "method": {"name": "r²SCAN", "program": "dft", "known_error": "On metals with no moment on V to Ni or in an f shell in our tests, it told rightly whether a magnet has a net moment or is an antiferromagnet in 4 of 7, gave moments to 7 of 18 that have no magnetic order, and made weak magnets' moments several times too large. Its competing phases and elements may have used any of our builds. Put on one zero, their energies agreed within 0.13 meV per atom in nine of ten, but about one magnetic run in fifty ended in another state."}, "notes": ["The moments are spins alone, and a site's is that within a sphere whose radius is about 0.4 of its atom's shortest bond.", "The polarisation is averaged over about 0.1 eV.", "r²SCAN can give a metal moments that are too large, or that the real one lacks, and can choose the wrong order."], "caution": "Some of these results are doubtful; see the notes after them.", "values": {"magnetic_order": "ferromagnetic", "kind_of_order_is_decided_in_this_method": true, "net_moment_μB_per_formula_unit": 1.96, "magnetisation_T": 0.24, "site_moments_μB": {"Zr": 0.61, "Ni": 0.05}, "spin_polarisation_at_fermi_level_percent": 28, "list_of_orders": [{"order": "parallel spins", "energy_meV_per_magnetic_atom": 0}, {"order": "spins opposed in none of the Zr–Zr pairs at 3.12 Å, all at 3.17 Å and none at 6.01 Å (0.4 μB on Zr and 0.2 μB on Ni)", "energy_meV_per_magnetic_atom": 15.8}, {"order": "spins opposed in 1/3 of the Zr–Zr pairs at 3.12 Å, none at 3.17 Å and 2/3 at 6.01 Å (0.5 μB on Zr)", "energy_meV_per_magnetic_atom": 19.4}, {"order": "spins opposed in 2/3 of the Zr–Zr pairs at 3.12 Å, none at 3.17 Å and none at 6.01 Å (0.3 μB on Zr)", "energy_meV_per_magnetic_atom": 22}]}, "structure": {"cell": {"a": 5.135, "c": 8.311}, "sites": [["Zr", "4f", "1/3", "2/3", 0.0591], ["Ni", "2a", 0, 0, 0], ["Zn", "6h", 0.8344, 0.6688, 0.25]], "relaxed_in": "r²SCAN", "starting_structure": "a calculated one from the Alexandria database"}, "ground_state": {"method": "r²SCAN", "program": "dft", "energy_above_hull_meV_per_atom": 59}, "notes_on_the_results": {"notes": ["By their coarse meshes of k-points, the list's energies can be several meV off.", "This is the lowest state found from ten collinear starts. The list's distances and energies, per Zr, are from rougher runs with fewer k-points, on the structure relaxed from parallel spins. With the two compared states relaxed and with the full k-points, the best other state lies 8.1 meV per Zr higher. The list leaves out further states, from +24 up."]}}